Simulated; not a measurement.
{"formula": "BaYAuTe3", "space_group": "Pnma", "property": "band gap", "method": {"name": "HSE06, without phonons or spin–orbit coupling, but for the values that name the coupling", "program": "dft", "known_error": "In our tests on 150 semiconductors to which it gave 1 to 4 eV, HSE06 missed the measured gap by 0.3 eV on average, and was up to about 1 eV too narrow in ionic ones."}, "notes": ["The change that spin–orbit coupling makes to the gap is from HSE06 made self-consistent with it.", "HSE06's band edges weren't searched for again with the coupling, so its gap with that may really be narrower.", "In our tests on 16 gaps under 4 eV, HSE06 with the coupling was 0.2 eV narrower than measured on average, and it can be 1 eV narrower in an ionic crystal."], "caution": "The crystal's structure or ground state is in some doubt; see the notes after the results.", "structure": {"cell": {"a": 11.465, "b": 4.448, "c": 14.9}, "sites": [["Ba", "4c", 0.234, 0.25, 0.0078], ["Y", "4c", 0.4791, 0.25, 0.2468], ["Au", "4c", 0.248, 0.25, 0.7155], ["Te", "4c", 0.061, 0.25, 0.604], ["Te", "4c", 0.2324, 0.25, 0.329], ["Te", "4c", 0.4577, 0.25, 0.6156]], "relaxed_in": "r²SCAN+rVV10", "starting_structure": "a calculated one from the Open Quantum Materials Database"}, "values": {"band_gap_eV": 1.18, "gap_type": "direct", "valence_top_at": "Γ", "conduction_bottom_at": "Γ", "least_direct_gap_eV": 1.18, "band_gap_with_spin_orbit_eV": 0.98, "least_direct_gap_with_spin_orbit_eV": 0.98}, "ground_state": {"method": "r²SCAN+rVV10", "program": "dft", "energy_above_hull_meV_per_atom": 0, "band_gap_eV": 0.86, "band_gap_with_spin_orbit_eV": 0.7, "magnetic_order": "none"}, "notes_on_the_results": {"notes": ["The remaining notes are on the crystal's structure and ground state.", "The ground state's band edges weren't searched for again with spin–orbit coupling, so its gap with that may be too wide."]}, "run_times": {"this_property": ["HSE06 single point with band energies (24 atoms, 12 k-points, bands at 2 k-points): 72 s on 32 vCPUs (Intel Xeon).", "HSE06 single point (24 atoms, 6 k-points): 27 s on 16 vCPUs (Intel Xeon).", "HSE06+SOC single point (24 atoms, 6 k-points): 2.5 min on 32 vCPUs (Intel Xeon).", "Together these used 2.1 vCPU-hours."]}}